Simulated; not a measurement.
{"formula": "BaLaRu2Ge2", "space_group": "P4mm", "property": "relaxed structure and formation energy", "method": {"name": "r²SCAN", "program": "dft", "known_error": "On alloys and other crystals with few anions or none in our tests, it missed measured formation enthalpies by 0.05 eV per atom and volumes by 1.5% on average. Its competing phases and elements may have used any of our builds. Put on one zero, their energies agreed within 0.13 meV per atom in nine of ten, but about one magnetic run in fifty ended in another state."}, "notes": ["A learned potential took the relaxation's first steps, and DFT finished it. No distortion of lower symmetry was looked for, except any that an order of spins or orbitals brings, so the crystal may be unstable against one.", "The hull is built from a list of measured and predicted phases of these elements, in the same method. Most of those were relaxed by a learned potential and then loosely by DFT, which in a few left the potential's cell as it was.", "In our tests the cohesive energies of 22 transition metals missed by 0.4 eV per atom on average, and a compound carries its elements' errors in proportion.", "The states at the Fermi level are averaged over about 0.1 eV.", "A label such as Ge1 counts that element's sites, in the structure's order.", "Our list of phases has no other structure of this formula, so none was compared."], "structure": {"cell": {"a": 4.351, "c": 7.875}, "sites": [["Ba", "1a", 0, 0, 0], ["La", "1b", 0.5, 0.5, 0.4004], ["Ru", "2c", 0.5, 0, 0.6625], ["Ge", "1a", 0, 0, 0.5074], ["Ge", "1b", 0.5, 0.5, 0.8185]], "relaxed_in": "r²SCAN", "before_relaxation": {"source": "a calculated one from the Open Quantum Materials Database", "space_group": "P4mm", "cell": {"a": 4.381, "c": 7.728}, "sites": [["Ba", "1a", 0, 0, 0], ["La", "1b", 0.5, 0.5, 0.3865], ["Ru", "2c", 0.5, 0, 0.655], ["Ge", "1a", 0, 0, 0.4933], ["Ge", "1b", 0.5, 0.5, 0.8188]]}}, "values": {"formation_energy_eV_per_atom": -0.613, "energy_above_hull_meV_per_atom": 40, "cohesive_energy_eV_per_atom": 5.0, "band_gap_eV": 0.0, "states_at_fermi_level_per_eV_per_atom": 0.61, "unenhanced_sommerfeld_coefficient_mJ_per_K2_per_mol_of_atoms": 1.44, "density_g_per_cm3": 6.95, "volume_Å3_per_atom": 24.84, "magnetic_order": "none", "dimensions_of_bonding": 3, "is_polar": true, "nearest_neighbours_Å": {"Ru–Ge": 2.5, "La–Ru": 3.0, "Ba–Ge": 3.39}, "neighbours": {"Ba": "6 Ge (4 at 3.39, 1 at 3.88 and 1 at 4.00 Å), 4 Ru at 3.43 Å, 4 Ba at 4.35 Å and 4 La at 4.41 Å", "La": "4 Ru at 3.00 Å, 5 Ge (4 at 3.19 and 1 at 3.29 Å), 4 La at 4.35 Å and 4 Ba at 4.41 Å", "Ru": "4 Ge at 2.50 Å, 2 La at 3.00 Å, 4 Ru at 3.08 Å and 2 Ba at 3.43 Å", "Ge1": "4 Ru at 2.50 Å, 4 La at 3.19 Å, 2 Ba at 3.88 and 4.00 Å and 4 Ge at 3.93 Å", "Ge2": "4 Ru at 2.50 Å, 1 La at 3.29 Å and 4 Ba at 3.39 Å"}, "lowest_mixture_of_other_formulas": [{"formula": "LaRu2Ge2", "space_group": "I4/mmm", "share_of_atoms": 0.417, "formation_energy_eV_per_atom": -0.738, "structure_is_from": "the Materials Project"}, {"formula": "Ba2Ge", "space_group": "Pnma", "share_of_atoms": 0.25, "formation_energy_eV_per_atom": -0.64, "structure_is_from": "the Materials Project"}, {"formula": "LaRuGe", "space_group": "P4/nmm", "share_of_atoms": 0.25, "formation_energy_eV_per_atom": -0.743, "structure_is_from": "the Materials Project"}, {"formula": "Ru", "share_of_atoms": 0.083}], "energy_above_that_mixture_meV_per_atom": 40}, "notes_on_the_results": {"notes": ["The formation energy is relative to bcc Ba, double hcp La, hcp Ru and diamond Ge.", "No lower state came from starting with parallel spins."]}, "run_times": {"relaxation_and_ground_state": ["The learned potential PET-MAD, first guess at the structure, which DFT may not use (6 atoms): 14 s on 4 vCPUs (AMD EPYC).", "r²SCAN single point, 5 runs (6 atoms): from 8 s (192 k-points, light settings) to 19 s (576 k-points) on 4 vCPUs (AMD EPYC), summing to 77 s.", "r²SCAN relaxation (6 atoms, 294 k-points, 6 steps): 27 s on 4 vCPUs (AMD EPYC).", "r²SCAN single point with band energies (6 atoms, 294 k-points, bands at 160 k-points): 23 s on 4 vCPUs (AMD EPYC).", "Together these used 9.4 vCPU-minutes."]}}